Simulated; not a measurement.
{"series": "The ions of M(CO)3(py), in the gas", "what_changes": "the central atom, M", "about": "These values are gathered from the members' own records, and the series may have further members that aren't given here. A pair of members is compared in the methods that have both. The methods disagree on it if two put it in opposite orders, each by more than any stated margin, and it's otherwise too close to tell if one is within that margin. Signs are counted likewise. A percentage is null where the mean size is within the margin. Agreement between methods doesn't show that they're right.", "quantities": [{"quantity": "the vertical ionisation energy, in eV", "methods_and_checks": ["Single points in PySCF, in a triple-zeta basis with diffuse functions (quadruple zeta for CCSD(T)), on ωB97X-D3(BJ) structures, with a shared spin–orbit shift and, unless the value is vertical, zero-point energy. A member may never have been made. The check that follows covers only the members that are marked as within it. On 24 measured vertical ionisation energies of transition metals' compounds (d⁰ and d¹⁰ halides and oxides, metallocenes and two carbonyls), ωB97M-V is off by a mean of 0.22 eV (2.3%), which passes the limit of 5% that was set beforehand, as do its trends."], "members": [{"member": "Fe(CO)3(py)", "note": "In the reference determinant of B2GP-PLYP-D3(BJ), Fe(CO)3(py) is a mixture of spins (⟨S²⟩ is 2.84, against 2.00 for a pure triplet), which makes B2GP-PLYP-D3(BJ) less sure.", "ωB97M-V": 6.55, "PBE0-D3(BJ)": 6.76, "r²SCAN-D4": 7.18, "B2GP-PLYP-D3(BJ)": 6.5}, {"member": "Ru(CO)3(py)", "ωB97M-V": 7.15, "PBE0-D3(BJ)": 7.31, "r²SCAN-D4": 7.44, "B2GP-PLYP-D3(BJ)": 7.68}, {"member": "Ni(CO)3(py)", "note": "The double hybrid lies 1.49 eV outside the other functionals' range for this value. Either side may be wrong, as where one determinant describes a species badly.", "ωB97M-V": 7.05, "PBE0-D3(BJ)": 7.19, "r²SCAN-D4": 7.7, "B2GP-PLYP-D3(BJ)": 9.19}, {"member": "Pt(CO)3(py)", "ωB97M-V": 8.08, "PBE0-D3(BJ)": 8.07, "r²SCAN-D4": 8.03, "B2GP-PLYP-D3(BJ)": 8.35}], "agreement": {"margin": 0.05, "all methods": {"on_each_member's_sign": {"agree": 4, "disagree": 0}, "on_each_pair's_order": {"agree": 4, "disagree": 2}}, "PBE0-D3(BJ) against ωB97M-V": {"on_each_member's_sign": {"agree": 4, "disagree": 0}, "on_each_pair's_order": {"agree": 6, "disagree": 0}, "mean_difference": 0.125, "mean_absolute_difference_as_percent_of_the_mean_size": 1.8, "mean_absolute_difference_in_changes_between_members_as_percent_of_their_mean_size": 14.5}, "r²SCAN-D4 against ωB97M-V": {"on_each_member's_sign": {"agree": 4, "disagree": 0}, "on_each_pair's_order": {"agree": 5, "disagree": 1}, "mean_difference": 0.38, "mean_absolute_difference_as_percent_of_the_mean_size": 5.6, "mean_absolute_difference_in_changes_between_members_as_percent_of_their_mean_size": 52.0}, "B2GP-PLYP-D3(BJ) against ωB97M-V": {"on_each_member's_sign": {"agree": 4, "disagree": 0}, "on_each_pair's_order": {"agree": 4, "disagree": 2}, "mean_difference": 0.722, "mean_absolute_difference_as_percent_of_the_mean_size": 10.4, "mean_absolute_difference_in_changes_between_members_as_percent_of_their_mean_size": 145.6}}}, {"quantity": "the adiabatic ionisation energy, in eV", "methods_and_checks": ["Single points in PySCF, in a triple-zeta basis with diffuse functions (quadruple zeta for CCSD(T)), on ωB97X-D3(BJ) structures, with a shared spin–orbit shift and, unless the value is vertical, zero-point energy. A member may never have been made. Each ion has the lowest form that any start reached. Other isomers weren't searched for, and may lie lower. The check that follows covers only the members that are marked as within it. On 23 measured adiabatic ionisation energies of transition metals' compounds (small oxides, carbonyls, Cp compounds and three monofluorides), ωB97M-V is off by a mean of 0.22 eV (2.9%), which passes the limit of 5% that was set beforehand, as do its trends."], "members": [{"member": "Fe(CO)3(py)", "note": "The methods disagree on the spin of Fe(CO)3(py)⁺: the doublet is lower in r²SCAN-D4 and B2GP-PLYP-D3(BJ), by up to 0.31 eV. The relaxed Fe(CO)3(py)⁺ is taken as the quartet in every method. In the reference determinant of B2GP-PLYP-D3(BJ), Fe(CO)3(py) is a mixture of spins (⟨S²⟩ is 2.84, against 2.00 for a pure triplet), which makes B2GP-PLYP-D3(BJ) less sure.", "ωB97M-V": 5.82, "PBE0-D3(BJ)": 6.22, "r²SCAN-D4": 6.88, "B2GP-PLYP-D3(BJ)": 6.01}, {"member": "Ru(CO)3(py)", "ωB97M-V": 6.15, "PBE0-D3(BJ)": 6.42, "r²SCAN-D4": 6.66, "B2GP-PLYP-D3(BJ)": 6.82}, {"member": "Ni(CO)3(py)", "note": "The double hybrid lies 1.39 eV outside the other functionals' range for this value. Either side may be wrong, as where one determinant describes a species badly.", "ωB97M-V": 6.41, "PBE0-D3(BJ)": 6.69, "r²SCAN-D4": 7.43, "B2GP-PLYP-D3(BJ)": 8.82}, {"member": "Pt(CO)3(py)", "ωB97M-V": 7.0, "PBE0-D3(BJ)": 7.04, "r²SCAN-D4": 7.14, "B2GP-PLYP-D3(BJ)": 7.21}], "agreement": {"margin": 0.05, "all methods": {"on_each_member's_sign": {"agree": 4, "disagree": 0}, "on_each_pair's_order": {"agree": 4, "disagree": 2}}, "PBE0-D3(BJ) against ωB97M-V": {"on_each_member's_sign": {"agree": 4, "disagree": 0}, "on_each_pair's_order": {"agree": 6, "disagree": 0}, "mean_difference": 0.247, "mean_absolute_difference_as_percent_of_the_mean_size": 3.9, "mean_absolute_difference_in_changes_between_members_as_percent_of_their_mean_size": 28.7}, "r²SCAN-D4 against ωB97M-V": {"on_each_member's_sign": {"agree": 4, "disagree": 0}, "on_each_pair's_order": {"agree": 4, "disagree": 2}, "mean_difference": 0.682, "mean_absolute_difference_as_percent_of_the_mean_size": 10.8, "mean_absolute_difference_in_changes_between_members_as_percent_of_their_mean_size": 86.1}, "B2GP-PLYP-D3(BJ) against ωB97M-V": {"on_each_member's_sign": {"agree": 4, "disagree": 0}, "on_each_pair's_order": {"agree": 5, "disagree": 1}, "mean_difference": 0.87, "mean_absolute_difference_as_percent_of_the_mean_size": 13.7, "mean_absolute_difference_in_changes_between_members_as_percent_of_their_mean_size": 187.4}}}, {"quantity": "the adiabatic electron affinity, in eV", "methods_and_checks": ["Single points in PySCF, in a triple-zeta basis with diffuse functions (quadruple zeta for CCSD(T)), on ωB97X-D3(BJ) structures, with a shared spin–orbit shift and, unless the value is vertical, zero-point energy. A member may never have been made. Each ion has the lowest form that any start reached. Other isomers weren't searched for, and may lie lower. The check that follows covers only the members that are marked as within it. On 36 measured adiabatic electron affinities of transition metals' compounds (mostly oxides and carbonyls, with only two halides), ωB97M-V is off by a mean of 0.20 eV (9.8%), which passes the limit of 12% that was set beforehand, as do its trends."], "members": [{"member": "Fe(CO)3(py)", "note": "In the reference determinant of B2GP-PLYP-D3(BJ), Fe(CO)3(py) is a mixture of spins (⟨S²⟩ is 2.84, against 2.00 for a pure triplet), which makes B2GP-PLYP-D3(BJ) less sure. In ωB97M-V, Fe(CO)3(py)⁻ is a mixture of spins (⟨S²⟩ is 1.68, against 0.75 for a pure doublet), and no energy is corrected for that.", "ωB97M-V": 0.9, "PBE0-D3(BJ)": 1.17, "r²SCAN-D4": 1.51, "B2GP-PLYP-D3(BJ)": 0.63}, {"member": "Ru(CO)3(py)", "ωB97M-V": 0.87, "PBE0-D3(BJ)": 1.12, "r²SCAN-D4": 1.3, "B2GP-PLYP-D3(BJ)": 0.96}, {"member": "Ni(CO)3(py)", "note": "Ni(CO)3(py)⁻ has 1 stretched or broken Ni–N bond (6.43 Å). Without the long bond, its pieces are C3NiO3 (Hirshfeld charge -0.91) and C5H5N (Hirshfeld charge -0.09). So this value isn't comparable with an intact ion's. In B2GP-PLYP-D3(BJ) the first search's form of Ni(CO)3(py)⁻ is lower than the one given, by up to 0.40 eV. In the reference determinant of B2GP-PLYP-D3(BJ), Ni(CO)3(py)⁻ is a mixture of spins (⟨S²⟩ is 0.99, against 0.75 for a pure doublet), which makes B2GP-PLYP-D3(BJ) less sure.", "ωB97M-V": 0.56, "PBE0-D3(BJ)": 0.82, "r²SCAN-D4": 0.86, "B2GP-PLYP-D3(BJ)": -0.02}, {"member": "Pt(CO)3(py)", "note": "Pt(CO)3(py)⁻ has 1 stretched or broken Pt–N bond (6.97 Å). Without the long bond, its pieces are C3O3Pt (Hirshfeld charge -0.91) and C5H5N (Hirshfeld charge -0.09). So this value isn't comparable with an intact ion's.", "ωB97M-V": 1.15, "PBE0-D3(BJ)": 1.42, "r²SCAN-D4": 1.53, "B2GP-PLYP-D3(BJ)": 1.23}], "agreement": {"margin": 0.05, "all methods": {"on_each_member's_sign": {"agree": 3, "disagree": 0, "too_close_to_tell": 1}, "on_each_pair's_order": {"agree": 4, "disagree": 1, "too_close_to_tell": 1}}, "PBE0-D3(BJ) against ωB97M-V": {"on_each_member's_sign": {"agree": 4, "disagree": 0}, "on_each_pair's_order": {"agree": 5, "disagree": 0, "too_close_to_tell": 1}, "mean_difference": 0.262, "mean_absolute_difference_as_percent_of_the_mean_size": 30.2, "mean_absolute_difference_in_changes_between_members_as_percent_of_their_mean_size": 3.9}, "r²SCAN-D4 against ωB97M-V": {"on_each_member's_sign": {"agree": 4, "disagree": 0}, "on_each_pair's_order": {"agree": 4, "disagree": 0, "too_close_to_tell": 2}, "mean_difference": 0.43, "mean_absolute_difference_as_percent_of_the_mean_size": 49.4, "mean_absolute_difference_in_changes_between_members_as_percent_of_their_mean_size": 54.4}, "B2GP-PLYP-D3(BJ) against ωB97M-V": {"on_each_member's_sign": {"agree": 3, "disagree": 0, "too_close_to_tell": 1}, "on_each_pair's_order": {"agree": 5, "disagree": 0, "too_close_to_tell": 1}, "mean_difference": -0.17, "mean_absolute_difference_as_percent_of_the_mean_size": 29.3, "mean_absolute_difference_in_changes_between_members_as_percent_of_their_mean_size": 131.1}}}, {"quantity": "the peak of the total cross section for ionisation by electrons, in Å²", "methods_and_checks": ["The binary-encounter-Bethe (BEB) model, on PySCF's Hartree–Fock orbitals with its threshold moved to DFT's ionisation energy, or on G₀W₀'s levels from ωB97X-D3(BJ). Both have core potentials beyond Ne. On 1 measured peak cross section of a transition metal's compound, BEB on Hartree–Fock's levels is off by 0.30 Å² (2.0%), but that is too few to judge."], "members": [{"member": "Fe(CO)3(py)", "note": "In the reference determinant of B2GP-PLYP-D3(BJ), Fe(CO)3(py) is a mixture of spins (⟨S²⟩ is 2.84, against 2.00 for a pure triplet), which makes B2GP-PLYP-D3(BJ) less sure.", "BEB on Hartree–Fock's levels": 21.8, "BEB on G₀W₀'s levels": 27.0}, {"member": "Ru(CO)3(py)", "BEB on Hartree–Fock's levels": 25.1, "BEB on G₀W₀'s levels": 29.6}, {"member": "Ni(CO)3(py)", "BEB on Hartree–Fock's levels": 22.8, "BEB on G₀W₀'s levels": 26.5}, {"member": "Pt(CO)3(py)", "BEB on Hartree–Fock's levels": 25.3, "BEB on G₀W₀'s levels": 29.7}], "agreement": {"BEB on G₀W₀'s levels against BEB on Hartree–Fock's levels": {"on_each_member's_sign": {"agree": 4, "disagree": 0}, "on_each_pair's_order": {"agree": 5, "disagree": 1}, "mean_difference": 4.45, "mean_absolute_difference_as_percent_of_the_mean_size": 18.7, "mean_absolute_difference_in_changes_between_members_as_percent_of_their_mean_size": 35.9}}}, {"quantity": "the mean static electronic polarisability, in Å³", "methods_and_checks": ["ωB97M-V without its VV10 term, in PySCF, with all electrons in x2c-TZVPPall and diffuse functions. The polarisability is the electronic part alone, from the dipole in small static fields. The check that follows covers only the members that are marked as within it. On 16 measured polarisabilities (of hydrides, halides, three metallocenes and OsO4), ωB97M-V is off by a mean of 0.31 Å³ (3.6%), which passes the limit of 6% that was set beforehand, as do its trends."], "members": [{"member": "Fe(CO)3(py)", "note": "In the reference determinant of B2GP-PLYP-D3(BJ), Fe(CO)3(py) is a mixture of spins (⟨S²⟩ is 2.84, against 2.00 for a pure triplet), which makes B2GP-PLYP-D3(BJ) less sure.", "ωB97M-V": 21.8}, {"member": "Ru(CO)3(py)", "ωB97M-V": 22.9}, {"member": "Ni(CO)3(py)", "ωB97M-V": 20.6}, {"member": "Pt(CO)3(py)", "ωB97M-V": 22.2}]}]}